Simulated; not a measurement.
{"formula": "Sr3Fe2MoO9", "space_group": "P-3m1", "property": "band gap", "method": {"name": "HSE06, without phonons or spin–orbit coupling", "program": "dft", "known_error": "In our tests on 44 magnetic insulators of 3d metals, HSE06 missed the measured gap, mostly an edge of absorption, by 0.7 eV on average, and was usually too wide."}, "notes": ["Excitations within a partly filled d shell can absorb light far below this gap.", "The remaining notes are on the crystal's structure and ground state.", "r²SCAN+U can choose the wrong magnetic order, or give one to a crystal that really has none."], "structure": {"cell": {"a": 5.572, "c": 6.854}, "sites": [["Sr", "1a", 0, 0, 0], ["Sr", "2d", "1/3", "2/3", 0.3196], ["Fe", "2d", "1/3", "2/3", 0.8472], ["Mo", "1b", 0, 0, 0.5], ["O", "3e", 0.5, 0, 0], ["O", "6i", 0.1621, 0.8379, 0.6599]], "relaxed_in": "r²SCAN+U (U = 2.5 eV on Fe and 2.7 eV on Mo)", "starting_structure": "a calculated one from the Alexandria database"}, "values": {"band_gap_eV": 2.96, "gap_type": "indirect", "valence_top_at": "A", "conduction_bottom_at": "Γ", "least_direct_gap_eV": 3.08, "least_direct_gap_at": "A", "sizes_of_the_largest_moments_within_atomic_spheres_μB": {"Fe": 3.9}}, "ground_state": {"method": "r²SCAN+U", "program": "dft", "energy_above_hull_meV_per_atom": 0, "band_gap_eV": 2.13, "magnetic_order": "antiferromagnetic"}, "run_times": {"this_property": ["HSE06 single point with band energies (15 atoms, 36 k-points, bands at 3 k-points, spin-polarised): 60 s on 16 vCPUs (AMD EPYC)."]}}